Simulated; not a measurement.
{"formula": "Li2SnSe3", "space_group": "Cc", "property": "Pockels effect", "method": {"name": "r²SCAN perturbation theory for χ⁽²⁾, the Raman tensors and the Born charges, and r²SCAN+rVV10 finite displacements for the vibrations at Γ, in a clamped cell at 0 K and at low optical frequency", "program": "The DFT code, with our own scripts for combining those by Veithen, Gonze and Ghosez's formula", "known_error": "In our tests on ten bulk crystals with gaps over 1.5 eV in r²SCAN, a main entry was typically 16% from the measured one and 0.6 to 1.3 times it, but three or four times off against films of AlN and GaN, and other entries were rougher."}, "notes": ["r is in Voigt's notation, with x along a, y along b and z normal to both. Symmetry gives the entries that aren't listed, and all change sign in the inverted crystal.", "Each largest value is over all polarisations of the light and directions of the field. The field's sense, which isn't given, is the one that makes r positive, and its parts' signs follow that.", "A field E changes the refractive index n by −n³rE/2.", "The electrons' and the ions' parts are given for the six largest entries only.", "Where a cation has a lone pair, as Pb, Bi and Sn can, r²SCAN can greatly overstate the polar distortion, as it did in PbTiO₃ and Sn₂P₂S₆.", "The values leave out spin–orbit coupling.", "The remaining notes are on the crystal's structure and ground state.", "The gap in r²SCAN+rVV10 is typically 20 to 30% too narrow, by our tests."], "values": {"largest_r_pm_per_V": 5.93, "largest_n3r_pm_per_V": 71.3, "largest_n3r_over_the_permittivity_along_the_field_pm_per_V": 7.93, "of_the_largest_r": {"light_polarised": "at θ = 16° from z and φ = 0° from x", "field": "at θ = 2° from z and φ = 0° from x", "electrons_part_pm_per_V": 4.4, "ions_part_pm_per_V": 1.54, "clamped_permittivity_along_the_field": 9.26, "vibrations_that_give_most": [{"frequency_cm-1": 64, "part_pm_per_V": 3.08, "kinetic_energy": "67% on Se and 29% on Sn"}, {"frequency_cm-1": 187, "part_pm_per_V": -2.07, "kinetic_energy": "84% on Se and 15% on Sn"}, {"frequency_cm-1": 43, "part_pm_per_V": 0.96, "kinetic_energy": "75% on Se and 20% on Sn"}]}, "of_the_largest_n3r_over_the_permittivity": {"light_polarised": "at θ = 13° from z and φ = 0° from x", "field": "at θ = 18° from z and φ = 0° from x", "refractive_index": 2.295, "r_pm_per_V": 5.67, "electrons_part_pm_per_V": 4.4, "ions_part_pm_per_V": 1.28, "clamped_permittivity_along_the_field": 8.65, "vibrations_that_give_most": [{"frequency_cm-1": 64, "part_pm_per_V": 2.71, "kinetic_energy": "67% on Se and 29% on Sn"}, {"frequency_cm-1": 187, "part_pm_per_V": -1.82, "kinetic_energy": "84% on Se and 15% on Sn"}]}, "r_pm_per_V": {"r33": -5.29, "r11": -2.38, "r53": -2.19, "r13": 1.54, "r21": 1.13, "r42": 1.01, "r51": 0.84, "r23": 0.59, "r31": -0.46, "r62": 0.36}, "electrons_parts_pm_per_V": {"r33": -4.12, "r11": -1.28, "r53": -1.18, "r13": 0.67, "r21": 0.4, "r42": 0.98}, "ions_parts_pm_per_V": {"r33": -1.17, "r11": -1.1, "r53": -1.01, "r13": 0.87, "r21": 0.72, "r42": 0.03}, "refractive_indices_for_light_polarised": {"at θ = 66° from z and φ = 0° from x": 2.226, "along b": 2.279, "at θ = 24° from z and φ = 180° from x": 2.337}}, "structure": {"cell": {"a": 12.522, "b": 7.21, "c": 7.826, "beta": 120.98}, "sites": [["Li", "4a", 0, 0.0658, 0], ["Li", "4a", 0.1739, 0.4123, 0.5264], ["Sn", "4a", 0.3172, 0.0852, -0.0068], ["Se", "4a", 0.1235, 0.0972, 0.3746], ["Se", "4a", 0.2921, 0.4174, 0.897], ["Se", "4a", 0.4575, 0.0797, 0.3828]], "relaxed_in": "r²SCAN+rVV10", "starting_structure": "a measured one from the Crystallography Open Database"}, "ground_state": {"method": "r²SCAN+rVV10", "program": "dft", "energy_above_hull_meV_per_atom": 0, "magnetic_order": "none"}, "notes_on_the_results": {"notes": ["The electrons' response keeps r²SCAN's own gap, which is about 1.7 eV on its k-mesh, though a mesh can miss the band edges. The cell is clamped, as above its acoustic resonances, so the part that a piezoelectric strain adds is left out.", "The product n³r is largest for about the same light and field as r."]}, "run_times": {"this_property": ["r²SCAN DFPT Raman tensors and χ⁽²⁾ with their ground state (12 atoms, 48 k-points, 6×6×6 k-mesh for the density and further k-points of its own for the field's response): 4.5 min on 16 vCPUs (AMD EPYC).", "r²SCAN+rVV10 finite-difference Γ-point phonons with their ground state (12 atoms, 48 k-points): 1.7 min on 16 vCPUs (AMD EPYC).", "r²SCAN DFPT permittivity and Born charges with their ground state (12 atoms, 48 k-points, further k-points of its own for the field's response): 75 s on 16 vCPUs (AMD EPYC).", "Together these used 2.0 vCPU-hours."]}}